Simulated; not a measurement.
{"formula": "C13H7Cl2N2O2", "space_group": "P-1", "property": "relaxed structure and formation energy", "method": {"name": "r²SCAN+rVV10", "program": "dft", "known_error": "On molecular and organic crystals with hydrogen in our tests, none with a Hubbard U, it put 14 formation energies 0.1 eV per atom below their measured enthalpies, and made volumes 5% too small, on average. Its competing phases and elements may have used any of our builds. Put on one zero, their energies agreed within 0.13 meV per atom in nine of ten, but about one magnetic run in fifty ended in another state."}, "notes": ["The hull is built from a list of measured and predicted phases of these elements, in the same method. Most of those were relaxed by a learned potential and then loosely by DFT, which in a few left the potential's cell as it was.", "The formation energy leaves out zero-point energy, which matters with so much hydrogen.", "The cohesive energy is relative to free atoms, and not to free molecules.", "An organic compound can lie far above the hull and still keep, since its bonds change only over high barriers.", "The groups are judged by their atoms' distances, and leave out bonds to metals.", "A label such as C1 counts that element's sites, in the structure's order.", "The formation energy is relative to graphite, H₂ molecules, O₂ molecules, N₂ molecules and Cl₂ molecules.", "Our list of phases has no other structure of this formula, so none was compared.", "r²SCAN+rVV10 can choose the wrong magnetic order, or give one to a crystal that really has none."], "caution": "Some of these results are doubtful; see the notes after them.", "structure": {"cell": {"a": 7.452, "b": 7.993, "c": 11.232, "alpha": 87.16, "beta": 70.93, "gamma": 69.36}, "sites": [["C", "2i", 0.0131, 0.2332, 0.4287], ["C", "2i", 0.0973, 0.9605, 0.3087], ["C", "2i", 0.0964, 0.9831, 0.7033], ["C", "2i", 0.1522, 0.0663, 0.374], ["C", "2i", 0.1489, 0.0885, 0.7788], ["C", "2i", 0.1817, 0.7071, 0.5786], ["C", "2i", 0.2029, 0.3138, 0.8573], ["C", "2i", 0.2227, 0.4732, 0.8806], ["C", "2i", 0.2339, 0.173, 0.9351], ["C", "2i", 0.2345, 0.8157, 0.6429], ["C", "2i", 0.2754, 0.4853, 0.9871], ["C", "2i", 0.286, 0.1835, 0.041], ["C", "2i", 0.3062, 0.3438, 0.0656], ["H", "2i", 0.0547, 0.315, 0.4813], ["H", "2i", 0.1955, 0.5832, 0.8209], ["H", "2i", 0.303, 0.0172, 0.3814], ["H", "2i", 0.2914, 0.6082, 0.0096], ["H", "2i", 0.2915, 0.578, 0.5348], ["H", "2i", 0.31, 0.0723, 0.1001], ["H", "2i", 0.3473, 0.3591, 0.1474], ["O", "2i", 0.1161, 0.3506, 0.6702], ["O", "2i", 0.2137, 0.884, 0.9304], ["N", "2i", 0.1512, 0.258, 0.7601], ["N", "2i", 0.2, 0.0338, 0.8845], ["Cl", "2i", 0.2781, 0.7575, 0.2369], ["Cl", "2i", 0.4819, 0.743, 0.6449]], "relaxed_in": "r²SCAN+rVV10", "before_relaxation": {"source": "a measured one from the Crystallography Open Database", "space_group": "P-1", "cell": {"a": 7.58, "b": 8.003, "c": 11.652, "alpha": 88.6, "beta": 74.12, "gamma": 68.84}, "sites": [["C", "2i", 0.0052, 0.2377, 0.4354], ["C", "2i", 0.0932, 0.9707, 0.311], ["C", "2i", 0.0969, 0.9747, 0.7014], ["C", "2i", 0.1435, 0.076, 0.3803], ["C", "2i", 0.1483, 0.0801, 0.7777], ["C", "2i", 0.1821, 0.7032, 0.5745], ["C", "2i", 0.2044, 0.3053, 0.8583], ["C", "2i", 0.226, 0.463, 0.8819], ["C", "2i", 0.2306, 0.1682, 0.9326], ["C", "2i", 0.2344, 0.8105, 0.6409], ["C", "2i", 0.2736, 0.4763, 0.9879], ["C", "2i", 0.278, 0.1809, 0.0368], ["C", "2i", 0.2996, 0.3383, 0.0618], ["H", "2i", 0.047, 0.29, 0.483], ["H", "2i", 0.191, 0.565, 0.831], ["H", "2i", 0.285, 0.026, 0.379], ["H", "2i", 0.294, 0.586, 0.007], ["H", "2i", 0.297, 0.584, 0.539], ["H", "2i", 0.3, 0.082, 0.084], ["H", "2i", 0.334, 0.356, 0.132], ["O", "2i", 0.1236, 0.3383, 0.6724], ["O", "2i", 0.2054, 0.8792, 0.926], ["N", "2i", 0.1553, 0.2474, 0.7605], ["N", "2i", 0.1946, 0.028, 0.8818], ["Cl", "2i", 0.271, 0.7711, 0.2386], ["Cl", "2i", 0.475, 0.7393, 0.649]]}}, "values": {"formation_energy_eV_per_atom": 0.011, "energy_above_hull_meV_per_atom": 460, "cohesive_energy_eV_per_atom": 5.16, "band_gap_eV": 1.09, "gap_is_direct": false, "least_direct_gap_eV": 1.14, "density_g_per_cm3": 1.66, "volume_Å3_per_atom": 11.35, "magnetic_order": "antiferromagnetic", "kind_of_order_is_decided_in_this_method": true, "net_moment_μB_per_formula_unit": 0.0, "covalent_groups_of_non_metals_per_formula_unit": {"C13H7Cl2N2O2": 1}, "dimensions_of_bonding": 0, "is_polar": false, "nearest_neighbours_Å": {"C–H": 1.08, "O–N": 1.26, "C–N": 1.37, "C–C": 1.38, "C–Cl": 1.73}, "neighbours": {"C1, C4, C6, C8, C11, C12 and C13": "1 H at 1.08 Å and 2 C at 1.38 to 1.40 Å (C–C–C 116 to 122°)", "C2 and C10": "2 C at 1.38 to 1.41 Å (122° apart) and 1 Cl at 1.73 Å", "C3": "3 C (1 at 1.40, 1 at 1.41 and 1 at 1.45 Å)", "C5": "2 N at 1.37 Å and 1 C at 1.45 Å", "C7 and C9": "2 C at 1.38 to 1.39 Å and 1 N at 1.41 Å", "H1, H2, H3, H4, H5, H6 and H7": "1 C at 1.08 Å", "O1 and O2": "1 N at 1.26 Å", "N1 and N2": "1 O at 1.26 Å and 2 C at 1.37 to 1.41 Å", "Cl1 and Cl2": "1 C at 1.73 Å"}, "lowest_mixture_of_other_formulas": [{"formula": "C", "share_of_atoms": 0.458}, {"formula": "NH4Cl", "space_group": "P-43m", "share_of_atoms": 0.404, "formation_energy_eV_per_atom": -0.706, "structure_is_from": "the Materials Project"}, {"formula": "CO2", "space_group": "Pa-3", "share_of_atoms": 0.115, "formation_energy_eV_per_atom": -1.384, "structure_is_from": "the Materials Project"}, {"formula": "C2Cl6", "space_group": "Pnma", "share_of_atoms": 0.013, "formation_energy_eV_per_atom": -0.301, "structure_is_from": "the Materials Project"}, {"formula": "N2", "space_group": "P4_2/mnm", "share_of_atoms": 0.01, "formation_energy_eV_per_atom": -0.047, "structure_is_from": "the Materials Project"}], "energy_above_that_mixture_meV_per_atom": 460}, "measured": ["Measured at an unlisted temperature: a = 7.580 Å, b = 8.003 Å, c = 11.652 Å, α = 88.60°, β = 74.12° and γ = 68.84° (Zakrassov et al., Journal of Materials Chemistry, 2004; COD 7204834). The relaxed volume is 6.6% smaller. In the measured cell, the relaxed fractional coordinates put every atom but H within 0.11 Å of its measured place, and every H within 0.24 Å. A measured place of H is often rough, above all where it was found with X-rays, which hardly see H and put it too near the atom that it is bonded to."], "notes_on_the_results": {"notes": ["DFT reaches this structure both by itself and after a learned potential has taken the relaxation's first steps. No distortion of lower symmetry was looked for, except any that an order of spins or orbitals brings, so the crystal may be unstable against one.", "Its volume ends 7% smaller than in the measured structure from which it began. The calculation leaves out thermal and zero-point expansion.", "The strongest bonds, judged by their lengths, form separate C₁₃H₇O₂N₂Cl₂ groups, and the shortest contact between those is H–O at 2.29 Å. Between atoms other than H it is O–N at 2.96 Å.", "The band gap is indirect, from Γ to the zone-boundary point k = (0, 0.5, 0). The least direct gap lies at the zone-boundary point k = (0, 0.5, 0). Here k is in the reciprocal axes of the conventional cell.", "Where a spin is spread over several atoms, as here, the gap in r²SCAN+rVV10 was typically about half of HSE06's in our tests."]}, "run_times": {"relaxation_and_ground_state": ["The learned potential PET-MAD, first guess at the structure, which DFT may not use (52 atoms): 35 s on 4 vCPUs (Intel Xeon).", "r²SCAN+rVV10 single point, 42 runs: from 8 s (52 atoms, 18 k-points, spin-polarised) to 41 s (52 atoms, 24 k-points, spin-polarised, light settings) on 16 vCPUs, summing to 13 min.", "r²SCAN+rVV10 relaxation, 6 runs (52 atoms, spin-polarised): from 13 s (18 k-points, 2 steps) to 4.3 min (75 k-points, 8 steps) on 16 vCPUs, summing to 6.9 min.", "r²SCAN+rVV10 single point with band energies, 2 runs (52 atoms, 75 k-points, spin-polarised): 54 s (bands at 31 k-points) and 84 s (bands at 89 k-points) on 16 vCPUs (AMD EPYC).", "Together these used 6.0 vCPU-hours."]}}